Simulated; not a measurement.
{"formula": "Hf2MnAl3", "space_group": "P6_3/mmc", "property": "magnetic moments under pressure", "method": {"name": "r²SCAN, from cells of slightly less and more volume with the shape and atoms relaxed, at 0 K", "program": "dft", "known_error": "In our tests of r²SCAN on three strongly magnetic metals, the net moment's fall with pressure was within 12% of the measured one in two of them, but three times too small in YFe₂, and in 29 crystals whose d ln m/d ln V was 1 or more, another meta-GGA found no magnetic order in half, and typically differed by a factor of two in the rest."}, "notes": ["The values leave out spin–orbit coupling.", "The remaining notes are on the crystal's structure and ground state.", "r²SCAN can give a metal moments that are too large, or that the real one lacks, and can choose the wrong order."], "caution": "The crystal's structure or ground state is in some doubt; see the notes after the results.", "structure": {"cell": {"a": 5.259, "c": 8.486}, "sites": [["Hf", "4f", "1/3", "2/3", 0.0594], ["Mn", "2a", 0, 0, 0], ["Al", "6h", 0.8316, 0.6632, 0.25]], "relaxed_in": "r²SCAN", "starting_structure": "a calculated one from the Open Quantum Materials Database"}, "values": {"log_moment_slope_with_log_volume": 0.89, "hydrostatic_bulk_modulus_GPa": 121}, "ground_state": {"method": "r²SCAN", "program": "dft", "energy_above_hull_meV_per_atom": 0, "magnetic_order": "antiferromagnetic"}, "notes_on_the_results": {"notes": ["With 2% less and more volume (steps of 0.02 in ln V), and the shape and atoms relaxed, in the same magnetic order, the pressure changes by +2.51 and −2.32 GPa, which is a bulk modulus of 121 GPa. Each 1% of volume changes a by 0.34% and c by 0.32%.", "The integral of the spin density's size, which is 0.74 μB per atom, changes by −1.83% when squeezed and by +1.71% when stretched, so d ln m/d ln V is 0.89.", "The remaining notes are on the crystal's structure and ground state.", "A non-collinear magnetic order, of which none was calculated, is likely to be lower.", "In its magnetic order, a distortion shifts atoms by up to 0.02 Å, which is averaged out in the structure that is given."]}, "run_times": {"this_property": ["r²SCAN relaxation in a fixed cell, 6 runs (24 atoms, 224 k-points, spin-polarised): from 60 s (2 steps) to 91 s (3 steps) on 16 vCPUs, summing to 7.9 min."]}}